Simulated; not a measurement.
{"formula": "TiSbO3Cl", "space_group": "C2/m", "property": "relaxed structure and formation energy", "method": {"name": "r²SCAN+rVV10", "program": "dft", "known_error": "On layered crystals in our tests, it missed measured formation enthalpies by 0.08 eV per atom and volumes by 1.9% on average. Its competing phases and elements may have used any of our builds. Put on one zero, their energies agreed within 0.13 meV per atom in nine of ten, but about one magnetic run in fifty ended in another state."}, "notes": ["A learned potential took the relaxation's first steps, and DFT finished it. No distortion of lower symmetry was looked for, except any that an order of spins or orbitals brings, so the crystal may be unstable against one.", "The values with spin–orbit coupling rest on a further run, with no atom moved. All the others leave it out.", "The hull is built from a list of measured and predicted phases of these elements, in the same method. Most of those were relaxed by a learned potential and then loosely by DFT, which in a few left the potential's cell as it was.", "In our tests the cohesive energies of 22 transition metals missed by 0.4 eV per atom on average, and a compound carries its elements' errors in proportion.", "A label such as O1 counts that element's sites, in the structure's order.", "Our list of phases has no other structure of this formula, so none was compared.", "The gap in r²SCAN+rVV10 is typically 20 to 30% too narrow, by our tests."], "values": {"formation_energy_eV_per_atom": -2.33, "energy_above_hull_meV_per_atom": 29, "cohesive_energy_eV_per_atom": 5.26, "band_gap_eV": 1.92, "gap_is_direct": false, "least_direct_gap_eV": 2.18, "density_g_per_cm3": 4.53, "volume_Å3_per_atom": 15.46, "magnetic_order": "none", "formation_energy_with_spin_orbit_eV_per_atom": -2.323, "band_gap_with_spin_orbit_eV": 1.9, "least_direct_gap_with_spin_orbit_eV": 2.16, "dimensions_of_bonding": 2, "is_polar": false, "nearest_neighbours_Å": {"Ti–O": 1.87, "Sb–O": 2.03, "Sb–Cl": 2.83}, "neighbours": {"Ti": "6 O at 1.87 to 2.12 Å [TiO₆ octahedron, uneven bonds, angles 79 to 108°]", "Sb": "3 O (1 at 2.03 and 2 at 2.18 Å) and 3 Cl (2 at 2.83 and 1 at 3.05 Å) [1 more O at 2.80 Å]", "O1": "2 Ti at 1.89 and 2.12 Å and 1 Sb at 2.03 Å", "O2": "1 Ti at 1.87 Å and 2 Sb at 2.18 Å", "O3": "3 Ti (2 at 1.93 and 1 at 2.05 Å)", "Cl": "3 Sb (2 at 2.83 and 1 at 3.05 Å)"}, "shortest_distances_of_other_pairs_Å": {"Ti–Ti": 3.05, "Ti–Sb": 3.49, "Sb–Sb": 3.79}, "lowest_mixture_of_other_formulas": [{"formula": "TiO2", "space_group": "Pbcn", "share_of_atoms": 0.5, "formation_energy_eV_per_atom": -3.38, "structure_is_from": "the Materials Project"}, {"formula": "SbOCl", "space_group": "P2_1/c", "share_of_atoms": 0.5, "formation_energy_eV_per_atom": -1.339, "structure_is_from": "the Materials Project"}], "energy_above_that_mixture_meV_per_atom": 29}, "structure": {"cell": {"a": 9.572, "b": 3.788, "c": 10.782, "beta": 108.34}, "sites": [["Ti", "4i", 0.1231, 0, 0.4345], ["Sb", "4i", 0.2585, 0, 0.7849], ["O", "4i", 0.0844, 0, 0.6176], ["O", "4i", 0.1787, 0, 0.2835], ["O", "4i", 0.3366, 0, 0.5556], ["Cl", "4i", 0.4053, 0, 0.1238]], "relaxed_in": "r²SCAN+rVV10", "before_relaxation": {"source": "a calculated one, made by putting other elements into a structure from the Materials Project or the Crystallography Open Database and relaxing it with the learned potential PET-OMat", "space_group": "C2/m", "cell": {"a": 9.706, "b": 3.831, "c": 11.131, "beta": 107.03}, "sites": [["Ti", "4i", 0.1261, 0, 0.434], ["Sb", "4i", 0.2471, 0, 0.7775], ["O", "4i", 0.0792, 0, 0.6159], ["O", "4i", 0.181, 0, 0.287], ["O", "4i", 0.3342, 0, 0.5525], ["Cl", "4i", 0.401, 0, 0.1233]]}}, "notes_on_the_results": {"notes": ["Through its 6 O, Ti shares edges with 3 Ti, and corners with 2 Ti (Ti–O–Ti 158°) and 4 Sb. Through its 3 O and 3 Cl, Sb shares edges with 2 Sb, and corners with 4 Ti and 4 Sb (Sb–Cl–Sb 122°).", "The strongest bonds, judged by their lengths, form layers, and the shortest contact between those is Sb–Cl at 3.48 Å.", "The formation energy is relative to ω-Ti (lower in r²SCAN+rVV10 than its usual form), rhombohedral Sb, O₂ molecules and Cl₂ molecules.", "The TiO₂ in the mixture lies 9 meV per atom below its usual form, which is in space group P4_2/mnm (COD 9001681).", "No moments survive from a start with parallel spins.", "The band gap is indirect, from a point near k = (0.97, 0.35, −0.49) to Γ. The least direct gap lies at a point near k = (0.92, 0, 0.08). Here k is in the reciprocal axes of the conventional cell."]}, "run_times": {"relaxation_and_ground_state": ["r²SCAN+rVV10 single point, 2 runs (12 atoms): 7 s (36 k-points) and 10 s (48 k-points, spin-polarised) on 4 vCPUs (Intel Xeon).", "r²SCAN+rVV10 relaxation, 2 runs (12 atoms): 16 s (48 k-points, 9 steps) and 19 s (200 k-points, 2 steps) on 4 vCPUs (Intel Xeon).", "r²SCAN+rVV10 single point with band energies, 3 runs (12 atoms, 48 k-points): from 6 s (bands at 25 k-points) to 19 s (bands at 103 k-points) on 4 vCPUs (Intel Xeon), summing to 35 s.", "r²SCAN+rVV10+SOC single point with band energies (12 atoms, 36 k-points, bands at 12 k-points): 13 s on 4 vCPUs (AMD EPYC 9R45).", "Together these used 6.7 vCPU-minutes."]}}